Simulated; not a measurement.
{"formula": "SrV6O11", "space_group": "Cc", "property": "effective masses", "method": {"name": "r²SCAN+U without spin–orbit coupling or phonons, as the bare bands' conductivity masses, averaged over each edge's carriers at 300 K", "program": "The DFT code and BoltzTraP2 26.3.1"}, "notes": ["A carrier's mass is the harmonic mean over directions.", "The distance to the next band is the least at one k-point, among the states within 0.1 eV of the edge.", "A density-of-states mass is that of one band with both spins which would hold as many carriers.", "The moments are held in their order, which a real crystal may have lost at 300 K. Another order, even of nearly the same energy, can halve or double a heavy mass.", "These masses can depend strongly on the U, and with the same U two codes differed by a quarter in one of our tests. Real carriers in such a crystal may hop as small polarons, which are left out.", "Coordinates of k are in the reciprocal axes of the conventional cell.", "The remaining notes are on the crystal's structure and ground state.", "In our tests on oxides, the gap in r²SCAN with a U missed measured ones by 0.5 eV on average, and was about as often too wide as too narrow.", "r²SCAN+U can choose the wrong magnetic order, or give one to a crystal that really has none.", "With a U, an order of the d orbitals can distort a crystal far more than it really does."], "caution": "Some of these results are doubtful; see the notes after them.", "structure": {"cell": {"a": 5.865, "b": 9.997, "c": 13.029, "beta": 90.26}, "sites": [["Sr", "4a", 0, 0.1691, 0], ["V", "4a", 0.0009, 0.4993, 0.6049], ["V", "4a", 0.0057, 0.0025, 0.7487], ["V", "4a", 0.0057, 0.1631, 0.4974], ["V", "4a", 0.0069, 0.499, 0.893], ["V", "4a", 0.2531, 0.2481, 0.7483], ["V", "4a", 0.2553, 0.2507, 0.2496], ["O", "4a", 0.0029, 0.1624, 0.3396], ["O", "4a", 0.0041, 0.1622, 0.6572], ["O", "4a", 0.006, 0.3272, 0.1674], ["O", "4a", 0.01, 0.3251, 0.8309], ["O", "4a", 0.0104, 0.3491, 0.4991], ["O", "4a", 0.2326, 0.4223, 0.9997], ["O", "4a", 0.2444, 0.0841, 0.8317], ["O", "4a", 0.2449, 0.085, 0.1671], ["O", "4a", 0.2698, 0.0825, 0.4989], ["O", "4a", 0.2746, 0.4138, 0.3309], ["O", "4a", 0.2761, 0.4141, 0.6697]], "relaxed_in": "r²SCAN+U (U = 1 eV on V)", "starting_structure": "a measured one from the Crystallography Open Database"}, "values": {"electron_mass_mₑ": 3.6, "electron_masses_by_direction_mₑ": {"at 21° from the normal to the bc plane": 1.9, "at 21° from c": 5.7, "along b": 6.6}, "electron_density_of_states_mass_mₑ": 2.4, "effective_density_of_conduction_states_at_300_K_per_cm3": 9.5e+19, "conduction_bottom_at": "zone-boundary point k = (0, 1, 0)", "distance_to_the_next_conduction_band_of_its_spin_eV": 0.0, "distance_to_the_conduction_bottom_of_the_other_spin_eV": 0.81, "hole_mass_mₑ": 8.7, "hole_masses_by_direction_mₑ": {"along a": 3.9, "along b": 18, "along c": 32}, "hole_density_of_states_mass_mₑ": 9.1, "effective_density_of_valence_states_at_300_K_per_cm3": 6.9e+20, "valence_top_at": "near k = (0.5, 0.33, −0.33)", "distance_to_the_next_valence_band_of_its_spin_eV": 0.0, "distance_to_the_valence_top_of_the_other_spin_eV": 0.03}, "ground_state": {"method": "r²SCAN+U", "program": "dft", "energy_above_hull_meV_per_atom": 5, "magnetic_order": "ferrimagnetic"}, "notes_on_the_results": {"notes": ["The gap of these bands, 0.38 eV, is well under HSE06's, 1.47, but HSE06 can overstate the gaps of such compounds, so either may be the nearer.", "The real crystal may be a metal, without these band edges.", "The remaining notes are on the crystal's structure and ground state.", "The crystal's structure is within 0.1 Å of space group Ama2.", "The crystal's relaxation began in space group P6_3mc with 36 atoms in the primitive cell, and didn't keep that symmetry."], "on_the_method": {"known_error": "We have no test on magnets or on bands as narrow as its electrons' and holes', whose masses depend strongly on the functional and the U, and whose real carriers often hop as small polarons."}}, "run_times": {"this_property": ["r²SCAN+U single point with band energies, 6 runs (36 atoms, 120 k-points, spin-polarised): from 4.0 min (bands at 44 k-points) to 18 min (bands at 320 k-points) on 16 vCPUs, summing to 49 min.", "BoltzTraP2, band interpolation and Boltzmann transport (36 atoms, 18 bands, 430 irreducible k-points): 15 s on 4 vCPUs (AMD EPYC).", "Together these used 13 vCPU-hours."]}}